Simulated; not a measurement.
{"title": "H• breaking the Ge–Ge back bond of (*Ge)₂(*SiF)GeF, on Si₀.₅Ge₀.₅(100)-(2×1), with one F on each dimer atom", "sort": "a radical's attack on a back bond", "process": "chemical etching, by neutral molecules or atoms in a vacuum, with no ions, light or solvent", "equation": "(*Ge)₂(*SiF)GeF + H(g) → (*Ge)(*SiF)GeHF + *Ge•", "notation": "A star marks an atom that is bound to the rest of the solid, a dot a dangling bond, and (g) one molecule or atom in the gas.", "surface": "Si₀.₅Ge₀.₅(100)-(2×1), with one F on each dimer atom. It was made from the H-ended face, with F in place of each H.", "molecules": ["H, hydrogen atom"], "series": [{"series": "A radical breaks one of a surface atom's bonds (the surface: Si₀.₅Ge₀.₅(100)-(2×1), with one F on each dimer atom; the site: 1; the bond: to *Ge (a back bond); the atom's end groups: F; the atom's bonds to the solid: 3; the atom that the radical attacks: the reacting one)", "what_changes": "the etchant", "here": "H"}, {"series": "A radical breaks one of a surface atom's bonds (the etchant: H; the surface: Si₀.₅Ge₀.₅(100)-(2×1), with one F on each dimer atom; the site: 1; the atom's end groups: F; the atom's bonds to the solid: 3; the atom that the radical attacks: the reacting one; the kind of bond: one to the solid)", "what_changes": "the bond", "here": "to *Ge (a back bond)"}, {"series": "A radical breaks one of a surface atom's bonds (the etchant: H; the atom's end groups: F; the atom's bonds to the solid: 3; the atom that the radical attacks: the reacting one; the kind of bond: one to the solid)", "what_changes": "the surface and its site, and where an atom has unlike bonds the one that breaks", "here": "Si₀.₅Ge₀.₅(100)-(2×1), with one F on each dimer atom; site 1; (*Ge)₂(*SiF)GeF; bond to *Ge (a back bond)"}, {"series": "A radical breaks one of a surface atom's bonds (the etchant: H; the surface: Si₀.₅Ge₀.₅(100)-(2×1), with one F on each dimer atom; the site: 1; the atom's end groups at first: F; the atom that the radical attacks: the reacting one; the kind of bond: one to the solid; the earlier steps' gas: F₂)", "what_changes": "the number of earlier steps on that atom, and where an atom has unlike bonds the one that breaks", "here": "0, (*Ge)₂(*SiF)GeF, bond to *Ge (a back bond)"}, {"series": "A radical breaks one of a surface atom's bonds (the etchant: H; the surface: Si₀.₅Ge₀.₅(100)-(2×1), with one X on each dimer atom; the site: atom 52, (*Ge)₂(*SiX)GeX; the bond: to *Ge (a back bond); the atom's end groups: X; the atom's bonds to the solid: 3; the atom that the radical attacks: the reacting one)", "what_changes": "the halogen X", "here": "F"}], "method": {"slab": "The slab was cut from the bulk crystal, with 7 atomic layers and an H-capped back. The lowest 2 layers and their H are held. For this record DFT relaxed all but the 32 held atoms of the slab's 80 (Ge₂₈Si₂₈H₁₆F₈), in a periodic cell of 11.07 by 11.07 Å at 90° (1.22 nm²) that is 25 Å high.", "dft": "Plane-wave PAW DFT, with a cutoff of 570 eV (around which the plane waves fade out), a 2×2 mesh of k-points shifted from Γ by 0.5 and 0.5 of a step, Gaussian smearing of 0.01 eV and a dipole correction. Each gas is one molecule in a box, at the same cutoff. Structures were converged on r²SCAN+rVV10's own forces, to 0.03 eV/Å unless a doubt says otherwise, by our optimiser, in which a learned potential only chooses the next point. Each energy is then a single point with a search for lower electronic states, magnetic ones included. The values in HSE06-D3(BJ), rev-vdW-DF2 and RPBE are such single points on r²SCAN+rVV10's structures, and not those methods' own minima or saddles. RPBE has no dispersion term, so can put a state that dispersion binds, as it does a large adsorbed molecule, far too high.", "search": "Paths were searched with the potential PET-MAD (PET-MAD-S 1.6, learned from r²SCAN without spin), with D3(BJ) added. From 2 choices of reacting atoms it relaxed 80 poses with the bonds half made, tried to climb from 16 of them to saddles, and drove the bonds from 10 other starts, and found 3 paths, repeats included. The lowest paths, if any, were then tried in DFT. A lower path, or another reaction altogether, may exist. Any barrier between the gas and the path's start wasn't searched for in DFT. Beside those counts, a second search from 35 new starts, with another learned potential, offered DFT no further path. Paths that begin after some other reaction were refused. That was so for 4 of the first search's tries, so another reaction may come first. The lowest product was also sought by a second search, from new starts. Products with no other broken bond were also sought from every side of the bond. The searches for paths gave DFT none of this step. In a further try DFT led the etchant to the bond along 5 open lines, which PET-MAD had helped to choose. On a line, one of the etchant's atoms was held near points 0.2 Å apart while the rest relaxed roughly, and was then let go. Saddles were sought freely from the humps of any line that ended as asked. Of 5 starts, 5 gave the step's new bonds with no other change, and none took the etchant to another atom or bond. The path that is given came from that try.", "clusters": "A value “on a cluster” is the slab's in HSE06-D3(BJ), plus the named method's less HSE06-D3(BJ)'s on H16FGe4Si5, which is cut from each structure around the reacting atoms, with H on its 15 cut bonds. A gas is its own cluster. Those runs are the DFT code's, all-electron and scalar-relativistic, with the functionals in x2c-TZVPPall with added diffuse functions, and with no counterpoise correction. Whatever the cluster leaves out, such as most of a molecule's binding by dispersion, stays the hybrid's. As a test of the cut, the change from r²SCAN+rVV10 to HSE06-D3(BJ) in the reaction energy differs by 0.02 eV between cluster and slab, or 2% of that value. The lowest product has a cluster of its own, around its reacting atoms and any other changed bonds, which is cut from the surface before the step too. No test of that cut is given.", "zero_point_terms": "They are harmonic, from the vibrations of 9 atoms at and around the reacting bonds, with all the others held.", "warnings": "The optimiser's points go through the program's interface for dynamics, which can warn of a trajectory's energy whenever the search jumps to an unrelated structure. A real change of electronic state at a given structure shows against its single point, and is then listed as a doubt."}, "known_errors": ["For five abstractions of H from silanes and germane by H or Br atoms in the gas, whose measured activation energies are 0.03 to 0.22 eV, r²SCAN+rVV10 and HSE06-D3(BJ) gave no barrier, and CCSD(T) on r²SCAN+rVV10's paths was 67% too low, so all missed our mark. The highest step of one atom's removal didn't predict the measured activation energies of eight whole etches of Si and SiO₂, and missed our mark. Three of those, all by halogens or their atoms, had a stage for which no path to a stable product was found, and the other five were off by 0.8 eV on average (about 80%).", "In a random 44 steps with a whole barrier, a harder search from another seed moved that by a mean 0.04 eV (3%), and lowered no highest saddle by over 0.05 eV, but in two it found only a barrier 0.3 or 0.5 eV (5 or 48%) higher. Of eight with a partial or stray path, it lowered one by 1.05 eV (75% of those barriers' mean). Of 11 with no barrier, it gave a saddle in one. ", "Energies are electronic ones, extrapolated to no smearing, with no zero-point, thermal or entropy terms and no spin–orbit coupling. They hold for this slab and coverage, and the slab's size wasn't varied for this case."], "doubts": ["Semilocal DFT spreads an unpaired electron too widely, which usually lowers a radical's barriers, and can remove them.", "The alloy is one random arrangement, with each layer half Ge and every dimer Si–Ge, whereas Ge gathers at a real face.", "Some of these results are doubtful; see the notes after them."], "reacting_bonds": {"mechanism_searched": "The radical binds to the reacting Ge atom, and the bond parts. An attack on the bond's other atom is another step.", "site_and_mechanism": "directly", "bonds_to_form": ["Ge52–H81"], "bonds_to_break": ["Ge52–Ge45"]}, "outcome": "No barrier was found along this path. DFT followed it to the reacted state. It starts 0.10 eV below the reactants apart, with the gas's nearest atom 2.9 Å from one of the surface's. The etchant was led in along one line, and was let go 2.0 Å from the atom at which it was aimed. From any point to a later one the energy rose by no more than 0.01 eV. A free etchant may well be drawn to another atom first.", "values": [{"quantity": "barrier from the path's start to its end", "definition": "No saddle was found, in r²SCAN+rVV10. The other methods didn't test that.", "eV": {"r²SCAN+rVV10": 0.0}}, {"quantity": "reaction energy", "definition": "The energy of the path's end less that of the reactants apart. It's negative where the step releases energy. The product is the minimum in which this path ends, and may not be the lowest.", "eV": {"r²SCAN+rVV10": -1.2, "HSE06-D3(BJ)": -1.06, "rev-vdW-DF2": -1.3, "RPBE": -1.07}, "zero_point_term_to_add_eV": {"r²SCAN+rVV10": 0.19}}, {"quantity": "reaction energy to the lowest product found", "definition": "The same equation's energy, to the lowest product of a separate search over sites and conformers, which a learned potential proposed and DFT relaxed. No path to that product was calculated. This case's series take this value. Its route or site: directly. In it Ge45 is bonded to Si53, Si37 and Si40; Ge52 is bonded to H81, F76, Si49 and Ge44; H81 is bonded to Ge52.", "eV": {"r²SCAN+rVV10": -1.33, "HSE06-D3(BJ)": -1.15, "ωB97M-V on a cluster": -1.26}}], "notes": ["rev-vdW-DF2's values are less sure, since the program warned of the path's end (changed spin)."], "states": {"about": "All of these are r²SCAN+rVV10's, unless a key names another method. An atom's number is its place in the cell, and a bonded neighbour is any atom within about 1.3 times the sum of the covalent radii, which at a saddle can be a mere contact. Energies count from the surface before the step, with any arriving gas far away. Stiff vibrations are the harmonic ones above 1300 cm⁻¹, of the atoms around the reacting bonds alone. Bader's charges are left out where their basins were doubtful, and on a slab with covalent bonds between like atoms, where their signs can mislead. Löwdin's are on another scale, and are too positive by the electrons that their orbitals miss, as their mean shows. Atoms' moments are Hirshfeld's. A slab's gap and edges are those of the whole thin slab at its k-points, surface states and underside included, so they aren't the material's own. Those points omit Γ, so they can overstate even the slab's gap, and serve only to compare states. The dipole is the whole cell's, and is positive where its positive end is on top.", "in_order": [{"state": "the surface before the step", "is": "a minimum", "lengths_Å": {"Ge52–Ge45": 2.45}, "bonded_neighbours_Å": {"Ge45": "Si53 2.39, Si37 2.41, Si40 2.43, Ge52 2.45", "Ge52": "F76 1.74, Ge44 2.44, Ge45 2.45, Si49 2.47"}, "loewdin_charges_e": {"Ge45": -0.13, "Ge52": 0.58, "mean of all atoms": 0.04}, "gap_eV": {"r²SCAN+rVV10": 1.4, "HSE06-D3(BJ)": 1.82}, "band_edges_from_the_vacuum_eV": {"r²SCAN+rVV10": {"highest_filled": -7.02, "lowest_empty": -5.61}, "HSE06-D3(BJ)": {"highest_filled": -7.36, "lowest_empty": -5.54}}, "dipole_e_Å": -1.38}, {"state": "the arriving gas", "is": "an atom of H", "bonded_neighbours_Å": {"H81": "none"}, "loewdin_charges_e": {"H81": 0.0, "mean of all atoms": 0.0}, "moments_muB": {"molecule": 1.0, "H81": 1.0}}, {"state": "the path's start", "is": "no minimum, but the outer end of the line along which the etchant was led", "energy_eV": -0.1, "lengths_Å": {"Ge52–H81": 3.53, "Ge52–Ge45": 2.44}}, {"state": "the path's end", "is": "a minimum", "energy_eV": -1.2, "lengths_Å": {"Ge52–H81": 1.54, "Ge52–Ge45": 3.42}, "stiff_vibrations_per_cm": [2083], "bonded_neighbours_Å": {"Ge45": "Si53 2.37, Si37 2.38, Si40 2.39", "Ge52": "H81 1.54, F76 1.76, Si49 2.44, Ge44 2.48", "H81": "Ge52 1.54"}, "loewdin_charges_e": {"Ge45": -0.06, "Ge52": 0.6, "H81": 0.0, "mean of all atoms": 0.04}, "moments_muB": {"cell": 1.0, "Ge45": 0.46}, "gap_eV": {"r²SCAN+rVV10": 0.64, "HSE06-D3(BJ)": 0.98}, "dipole_e_Å": -1.21}]}, "structures": {"about": "Positions in Å of the reacting groups and the atoms that hold them, with the vacuum along +z. The minima and saddles are r²SCAN+rVV10's. The slab is periodic in its plane, so two bonded atoms may be printed a cell apart.", "the path's start": "Si37 8.28 5.54 12.37; Si40 11.11 2.77 12.55; Ge44 6.84 1.39 13.95; Ge45 9.67 4.23 13.84; Si49 6.05 5.10 15.13; Ge52 7.77 3.33 15.09; Si53 10.54 6.03 15.14; F76 8.30 2.95 16.71; H81 5.71 2.73 17.89", "the path's end": "Si37 8.27 5.50 12.38; Si40 11.13 2.76 12.52; Ge44 6.85 1.48 14.01; Ge45 9.72 4.23 13.78; Si49 5.90 5.19 15.18; Ge52 7.15 3.19 15.79; Si53 10.54 5.98 15.15; F76 8.81 3.49 16.29; H81 6.54 2.61 17.08"}, "notes_on_the_results": {"doubts": ["The program warned of the electronic state or energy of the lowest product (changed spin).", "The program warned of the electronic state or energy of the path's end (changed spin)."]}, "run_times": ["r²SCAN+rVV10 relaxation, with the learned potential PET-MAD choosing the steps, 9 runs (80 to 81 atoms): 42 to 1,236 s each on 16 vCPUs (AMD EPYC, Intel Xeon).", "r²SCAN+rVV10 single point, with a search for lower electronic states, 11 runs (80 to 81 atoms): 64 to 730 s each on 16 vCPUs (AMD EPYC, Intel Xeon).", "search for the step's paths with the learned potential PET-MAD and D3(BJ), 2 runs (81 atoms): 741 to 1,574 s each on 16 vCPUs (AMD EPYC).", "starts for a second search with the learned potential PET-MAD and D3(BJ), 2 runs (81 atoms): 106 to 227 s each on 8 vCPUs (AMD EPYC).", "searches for saddles and their ends with a learned potential, and not DFT, 2 runs (81 atoms): 39 to 69 s each on one shared H100.", "r²SCAN+rVV10 relaxation of a molecule in the DFT code, with the learned potential PET-MAD choosing the steps (1 atoms): 28 s on 8 vCPUs (AMD EPYC).", "r²SCAN+rVV10 single point of a molecule in the DFT code, with a search for lower electronic states (1 atoms): 33 s on 8 vCPUs (AMD EPYC).", "r²SCAN+rVV10 search for saddles and their ends in the DFT code, with the learned potential PET-MAD choosing the steps, 2 runs (81 atoms): 2,825 to 3,671 s each on 16 vCPUs (Intel Xeon).", "search for the lowest product with the learned potential PET-MAD and D3(BJ), 2 runs (81 atoms): 93 to 223 s each on 16 vCPUs (AMD EPYC, Intel Xeon).", "rev-vdW-DF2 single point of a molecule in the DFT code, with a search for lower electronic states (1 atoms): 14 s on 8 vCPUs (AMD EPYC).", "RPBE single point of a molecule in the DFT code, with a search for lower electronic states (1 atoms): 9 s on 8 vCPUs (AMD EPYC).", "HSE06-D3(BJ) single point of a molecule in the DFT code, with a search for lower electronic states (1 atoms): 10 s on 8 vCPUs (AMD EPYC).", "rev-vdW-DF2 single point, with a search for lower electronic states, 5 runs (80 to 81 atoms): 61 to 336 s each on 16 vCPUs (AMD EPYC, Intel Xeon).", "RPBE single point, with a search for lower electronic states, 5 runs (80 to 81 atoms): 67 to 603 s each on 16 vCPUs (AMD EPYC, Intel Xeon).", "HSE06-D3(BJ) single point, with a search for lower electronic states, 2 runs (80 to 81 atoms): 24 to 29 s each on one H200.", "r²SCAN+rVV10 force constants by finite differences in the DFT code, 5 runs (80 to 81 atoms): 270 to 4,202 s each on 16 vCPUs (AMD EPYC, Intel Xeon).", "r²SCAN+rVV10 force constants by finite differences in the DFT code (1 atoms): 32 s on 8 vCPUs (AMD EPYC).", "HSE06-D3(BJ) single point, with a search for lower electronic states, 3 runs (81 atoms): 520 to 2,014 s each on 16 vCPUs (AMD EPYC, Intel Xeon).", "search for open lines to the bond with the learned potential PET-MAD and D3(BJ) (81 atoms): 392 s on 16 vCPUs (AMD EPYC).", "r²SCAN+rVV10 search for a direct attack in the DFT code, with the learned potential PET-MAD choosing the steps, 5 runs (81 atoms): 1,542 to 4,710 s each on 16 vCPUs (AMD EPYC, Intel Xeon).", "first guesses at the step's saddles with the learned potential PET-MAD and D3(BJ) (81 atoms): 247 s on 16 vCPUs (AMD EPYC).", "relaxations with a learned potential, and not DFT (81 atoms): 24 s on one shared H100.", "checks of the proposed structures with the learned potential PET-MAD and D3(BJ) (81 atoms): 20 s on 8 vCPUs (AMD EPYC).", "search for an intact product with the learned potential PET-MAD and D3(BJ) (81 atoms): 308 s on 16 vCPUs (Intel Xeon).", "single points of a molecule or a capped cluster in HSE06-D3(BJ), ωB97M-V, r²SCAN+rVV10, in a triple-zeta basis, in the DFT code, 4 runs (1 to 26 atoms): 4 to 57 s each on 8 vCPUs (AMD EPYC)."]}